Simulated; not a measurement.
{"formula": "CaMg6In6", "space_group": "Immm", "property": "Bader charges", "method": {"name": "r²SCAN, with Bader's analysis of the density", "program": "our DFT code", "known_error": "In our tests on over 100 crystals, our DFT code's and VASP's mean charges of an element differed by 0.01 e in the median, and by about 0.3 e at most, in perchlorates, where our DFT code's match a calculation with all the electrons."}, "notes": ["Sites are numbered by element in the order of the structure's list, and are given only where an element's atoms differ by 0.05 e or more.", "A Bader charge is not an oxidation state: in a salt it's usually smaller, and in an alloy it also counts how the atoms share the space.", "Our own script averages the atoms' charges, and gives any maximum of the density on a bond between two like atoms of a non-metal or metalloid to those atoms.", "Electrons between the atoms, as in an electride, count as an atom's unless the density has a maximum there."], "values": {"mean_charges_e": {"Ca": 1.38, "Mg": 1.41, "In": -1.64}, "charges_of_unlike_sites_e": {"In1": -1.27, "In2": -1.58, "In3": -2.05}, "mean_basin_volumes_Å3": {"Ca": 16.7, "Mg": 8.1, "In": 41.3}}, "structure": {"cell": {"a": 6.127, "b": 9.762, "c": 10.474}, "sites": [["Ca", "2a", 0, 0, 0], ["Mg", "4h", 0, 0.2579, 0.5], ["Mg", "8k", 0.25, 0.25, 0.25], ["In", "4g", 0, 0.3487, 0], ["In", "4i", 0, 0, 0.3418], ["In", "4j", 0.5, 0, 0.1749]], "relaxed_in": "r²SCAN", "starting_structure": "a calculated one from the Alexandria database"}, "ground_state": {"method": "r²SCAN", "program": "our DFT code", "energy_above_hull_meV_per_atom": 34, "magnetic_order": "none"}, "run_times": {"this_property": ["Our DFT code, r²SCAN single point with Bader charges (13 atoms, 288 k-points): 15 s on 16 vCPUs (AMD EPYC)."]}}